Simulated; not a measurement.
{"material": "amorphous Zr₀.₈Be₀.₂O₁.₈ on GaN", "family": "amorphous insulators on GaN and silicon carbide", "design": {"channel": "GaN", "host": "Zr", "guest": "Be", "share": 0.2, "nitrogen": 0}, "what": "one periodic stack of amorphous Zr₀.₈Be₀.₂O₁.₈ and GaN(0001), with two interfaces", "formula": "Be8Ga120Zr32H18N120O81", "method": "Quenched from the melt with the learned potential PET-MAD, and partly relaxed in r²SCAN with the channel's inner planes held. The barriers use this stack's line-up, HSE06 edges for the channel, and dielectric-dependent PBE0 edges for the vibrating glass. The channel is two mirrored halves, whose backs are capped with hydrogen and face each other across a gap.", "check_against_measurements": {"summary": "Barriers for holes were compared with 18 photoemission values from three groups, mostly of simple oxides on GaN. A change of insulator within one group's values was 0.63 eV off, against 1.03 eV for predicting no change, but among the metal oxides alone it was hardly better than predicting no change. Barriers for electrons failed the same check (1.6 eV off, no better than no change), and oxynitrides, the interface's own dipole and the other properties are unchecked.", "properties": {"barrier for holes": {"bar": "missed, with an error in a change of 0.63 eV, where 0.5 was allowed and predicting no change gives 1.03", "least_change_taken_as_resolved": "0.65 eV"}}, "failed": {"barrier for electrons": "an error in a change of 1.63 eV, against a bar of 0.50 and 1.60 for predicting no change"}}, "known_limit": "Against 12 measured cases on GaN and SiC, ten of this method's conduction edges were within about 0.8 eV, as often high as low. MgO's was about 3 eV too low, and that of an oxide of Al and Ti 1.5 eV too high. So a change in the barrier for electrons between insulators was no better than predicting none.", "caveats": ["By our own rule, a cell is partly crystallised if its cations' strongest Bragg peak is over half a perfect crystal's. Glassy ones have 0.15 to 0.4 of it, and some lie between.", "The hybrid's gaps of these glasses can miss those of real films by about 2 eV either way. Silica's is 9.9 eV against a measured 8.9 (Afanas'ev and Stesmans, 2000), and MgO's barriers on GaN are 2.3 eV for holes and 0.1 for electrons, against a measured 1.2 and 2.8 (Supardan and colleagues, 2019)."], "against_photoemission": "This very pair wasn't compared. In the check's ZrO₂ on GaN, the insulator's conduction edge over the channel's valence edge is 0.32 eV below one group's measured value, and the barrier for holes is 0.75 eV above one group's measured value. This design may miss by another amount.", "quench_ps": 13.8, "partly_crystallised": false, "strongest_bragg_peak_of_the_cations": 0.213, "barriers_ev": {"electrons": 1.54, "holes": 0.944}, "r2scan_gap_at_one_k_point_ev": 2.344, "largest_force_left_ev_angstrom": 0.1, "structure_from_learned_potential": {"lattice_angstrom": [[9.567, 5.524, 0.0], [-9.567, 5.524, 0.0], [0.0, 0.0, 44.909]], "sites_fractional": [["Ga", 0.9998, 0.4987, 0.6261], ["Ga", 0.1772, 0.8401, 0.6253], ["Ga", 0.0093, 0.0059, 0.6243], ["Ga", 0.1688, 0.3335, 0.6279], ["Ga", 0.3331, 0.6665, 0.6226], ["Ga", 0.3428, 0.1732, 0.6244], ["Ga", 0.5081, 0.5029, 0.6239], ["Ga", 0.6684, 0.8328, 0.6257], ["Ga", 0.5049, 0.997, 0.6231], ["Ga", 0.6721, 0.3376, 0.6235], ["Ga", 0.8451, 0.6744, 0.6245], ["Ga", 0.8377, 0.1667, 0.6266], ["N", 0.165, 0.6677, 0.6108], ["N", 0.341, 0.0054, 0.6101], ["N", 0.1755, 0.1732, 0.6109], ["N", 0.3364, 0.4986, 0.6116], ["N", 0.5025, 0.8307, 0.6091], ["N", 0.507, 0.3368, 0.6092], ["N", 0.6753, 0.6705, 0.6109], ["N", 0.8368, 0.0003, 0.6117], ["N", 0.6719, 0.1679, 0.6113], ["N", 0.8392, 0.5053, 0.6103], ["N", 0.0093, 0.8393, 0.6105], ["N", 0.0031, 0.3331, 0.6114], ["Ga", 0.1655, 0.6667, 0.5672], ["Ga", 0.334, 0.0007, 0.5669], ["Ga", 0.1682, 0.1683, 0.5673], ["Ga", 0.3331, 0.4987, 0.5675], ["Ga", 0.5005, 0.8329, 0.5663], ["Ga", 0.5007, 0.3335, 0.5664], ["Ga", 0.668, 0.6674, 0.5672], ["Ga", 0.8335, 0.0001, 0.5676], ["Ga", 0.6679, 0.1669, 0.5673], ["Ga", 0.8346, 0.5011, 0.5669], ["Ga", 0.0014, 0.8341, 0.567], ["Ga", 0.0006, 0.3332, 0.5678], ["N", 0.0, 0.5, 0.5527], ["N", 0.1667, 0.8333, 0.5527], ["N", 0.0, 0.0, 0.5527], ["N", 0.1667, 0.3333, 0.5527], ["N", 0.3333, 0.6667, 0.5527], ["N", 0.3333, 0.1667, 0.5527], ["N", 0.5, 0.5, 0.5527], ["N", 0.6667, 0.8333, 0.5527], ["N", 0.5, 0.0, 0.5527], ["N", 0.6667, 0.3333, 0.5527], ["N", 0.8333, 0.6667, 0.5527], ["N", 0.8333, 0.1667, 0.5527], ["Ga", 0.0, 0.5, 0.5091], ["Ga", 0.1667, 0.8333, 0.5091], ["Ga", 0.0, 0.0, 0.5091], ["Ga", 0.1667, 0.3333, 0.5091], ["Ga", 0.3333, 0.6667, 0.5091], ["Ga", 0.3333, 0.1667, 0.5091], ["Ga", 0.5, 0.5, 0.5091], ["Ga", 0.6667, 0.8333, 0.5091], ["Ga", 0.5, 0.0, 0.5091], ["Ga", 0.6667, 0.3333, 0.5091], ["Ga", 0.8333, 0.6667, 0.5091], ["Ga", 0.8333, 0.1667, 0.5091], ["N", 0.1667, 0.6667, 0.4948], ["N", 0.3333, 1.0, 0.4948], ["N", 0.1667, 0.1667, 0.4948], ["N", 0.3333, 0.5, 0.4948], ["N", 0.5, 0.8333, 0.4948], ["N", 0.5, 0.3333, 0.4948], ["N", 0.6667, 0.6667, 0.4948], ["N", 0.8333, 1.0, 0.4948], ["N", 0.6667, 0.1667, 0.4948], ["N", 0.8333, 0.5, 0.4948], ["N", 0.0, 0.8333, 0.4948], ["N", 1.0, 0.3333, 0.4948], ["Ga", 0.1667, 0.6667, 0.4513], ["Ga", 0.3333, 1.0, 0.4513], ["Ga", 0.1667, 0.1667, 0.4513], ["Ga", 0.3333, 0.5, 0.4513], ["Ga", 0.5, 0.8333, 0.4513], ["Ga", 0.5, 0.3333, 0.4513], ["Ga", 0.6667, 0.6667, 0.4513], ["Ga", 0.8333, 1.0, 0.4513], ["Ga", 0.6667, 0.1667, 0.4513], ["Ga", 0.8333, 0.5, 0.4513], ["Ga", 0.0, 0.8333, 0.4513], ["Ga", 1.0, 0.3333, 0.4513], ["N", 0.0, 0.5, 0.437], ["N", 0.1667, 0.8333, 0.437], ["N", 0.0, 0.0, 0.437], ["N", 0.1667, 0.3333, 0.437], ["N", 0.3333, 0.6667, 0.437], ["N", 0.3333, 0.1667, 0.437], ["N", 0.5, 0.5, 0.437], ["N", 0.6667, 0.8333, 0.437], ["N", 0.5, 0.0, 0.437], ["N", 0.6667, 0.3333, 0.437], ["N", 0.8333, 0.6667, 0.437], ["N", 0.8333, 0.1667, 0.437], ["Ga", 0.0, 0.5, 0.3934], ["Ga", 0.1667, 0.8333, 0.3934], ["Ga", 0.0, 0.0, 0.3934], ["Ga", 0.1667, 0.3333, 0.3934], ["Ga", 0.3333, 0.6667, 0.3934], ["Ga", 0.3333, 0.1667, 0.3934], ["Ga", 0.5, 0.5, 0.3934], ["Ga", 0.6667, 0.8333, 0.3934], ["Ga", 0.5, 0.0, 0.3934], ["Ga", 0.6667, 0.3333, 0.3934], ["Ga", 0.8333, 0.6667, 0.3934], ["Ga", 0.8333, 0.1667, 0.3934], ["N", 0.1667, 0.6667, 0.3792], ["N", 0.3333, 1.0, 0.3792], ["N", 0.1667, 0.1667, 0.3792], ["N", 0.3333, 0.5, 0.3792], ["N", 0.5, 0.8333, 0.3792], ["N", 0.5, 0.3333, 0.3792], ["N", 0.6667, 0.6667, 0.3792], ["N", 0.8333, 1.0, 0.3792], ["N", 0.6667, 0.1667, 0.3792], ["N", 0.8333, 0.5, 0.3792], ["N", 0.0, 0.8333, 0.3792], ["N", 1.0, 0.3333, 0.3792], ["H", 0.3333, 1.0, 0.3565], ["H", 0.1667, 0.1667, 0.3565], ["H", 0.3333, 0.5, 0.3565], ["H", 0.5, 0.8333, 0.3565], ["H", 0.6667, 0.6667, 0.3565], ["H", 0.6667, 0.1667, 0.3565], ["H", 0.8333, 0.5, 0.3565], ["H", 0.0, 0.8333, 0.3565], ["H", 1.0, 0.3333, 0.3565], ["Ga", 0.9957, 0.4958, 0.0014], ["Ga", 0.1608, 0.8265, 0.9994], ["Ga", 0.0015, 0.008, 1.0], ["Ga", 0.1645, 0.332, 0.0062], ["Ga", 0.3311, 0.6656, 0.0036], ["Ga", 0.3326, 0.1633, 0.9998], ["Ga", 0.497, 0.4969, 0.9966], ["Ga", 0.6629, 0.8338, 0.0005], ["Ga", 0.4916, 0.9918, 0.9986], ["Ga", 0.6638, 0.3251, 0.9967], ["Ga", 0.8318, 0.6698, 0.9989], ["Ga", 0.8331, 0.166, 0.9988], ["N", 0.161, 0.6622, 0.0154], ["N", 0.3268, 0.993, 0.0142], ["N", 0.1685, 0.1645, 0.0155], ["N", 0.3368, 0.4999, 0.0151], ["N", 0.4984, 0.8328, 0.0151], ["N", 0.5021, 0.3343, 0.0123], ["N", 0.6625, 0.6636, 0.0124], ["N", 0.832, 0.0006, 0.0144], ["N", 0.662, 0.1598, 0.0128], ["N", 0.8263, 0.4987, 0.0128], ["N", 0.998, 0.8362, 0.0129], ["N", 0.9949, 0.3314, 0.0163], ["Ga", 0.1655, 0.6662, 0.0584], ["Ga", 0.3327, 0.9988, 0.0575], ["Ga", 0.1672, 0.1649, 0.0586], ["Ga", 0.3356, 0.5006, 0.0585], ["Ga", 0.5007, 0.8346, 0.0582], ["Ga", 0.5011, 0.3342, 0.0566], ["Ga", 0.6658, 0.6656, 0.0569], ["Ga", 0.8335, 0.0008, 0.0577], ["Ga", 0.6661, 0.1658, 0.0568], ["Ga", 0.8313, 0.4995, 0.057], ["Ga", 1.0, 0.8338, 0.0572], ["Ga", 0.998, 0.3329, 0.0589], ["N", 0.0, 0.5, 0.0721], ["N", 0.1667, 0.8333, 0.0721], ["N", 0.0, 0.0, 0.0721], ["N", 0.1667, 0.3333, 0.0721], ["N", 0.3333, 0.6667, 0.0721], ["N", 0.3333, 0.1667, 0.0721], ["N", 0.5, 0.5, 0.0721], ["N", 0.6667, 0.8333, 0.0721], ["N", 0.5, 0.0, 0.0721], ["N", 0.6667, 0.3333, 0.0721], ["N", 0.8333, 0.6667, 0.0721], ["N", 0.8333, 0.1667, 0.0721], ["Ga", 0.0, 0.5, 0.1157], ["Ga", 0.1667, 0.8333, 0.1157], ["Ga", 0.0, 0.0, 0.1157], ["Ga", 0.1667, 0.3333, 0.1157], ["Ga", 0.3333, 0.6667, 0.1157], ["Ga", 0.3333, 0.1667, 0.1157], ["Ga", 0.5, 0.5, 0.1157], ["Ga", 0.6667, 0.8333, 0.1157], ["Ga", 0.5, 0.0, 0.1157], ["Ga", 0.6667, 0.3333, 0.1157], ["Ga", 0.8333, 0.6667, 0.1157], ["Ga", 0.8333, 0.1667, 0.1157], ["N", 0.1667, 0.6667, 0.1299], ["N", 0.3333, 1.0, 0.1299], ["N", 0.1667, 0.1667, 0.1299], ["N", 0.3333, 0.5, 0.1299], ["N", 0.5, 0.8333, 0.1299], ["N", 0.5, 0.3333, 0.1299], ["N", 0.6667, 0.6667, 0.1299], ["N", 0.8333, 1.0, 0.1299], ["N", 0.6667, 0.1667, 0.1299], ["N", 0.8333, 0.5, 0.1299], ["N", 0.0, 0.8333, 0.1299], ["N", 1.0, 0.3333, 0.1299], ["Ga", 0.1667, 0.6667, 0.1735], ["Ga", 0.3333, 1.0, 0.1735], ["Ga", 0.1667, 0.1667, 0.1735], ["Ga", 0.3333, 0.5, 0.1735], ["Ga", 0.5, 0.8333, 0.1735], ["Ga", 0.5, 0.3333, 0.1735], ["Ga", 0.6667, 0.6667, 0.1735], ["Ga", 0.8333, 1.0, 0.1735], ["Ga", 0.6667, 0.1667, 0.1735], ["Ga", 0.8333, 0.5, 0.1735], ["Ga", 0.0, 0.8333, 0.1735], ["Ga", 1.0, 0.3333, 0.1735], ["N", 0.0, 0.5, 0.1877], ["N", 0.1667, 0.8333, 0.1877], ["N", 0.0, 0.0, 0.1877], ["N", 0.1667, 0.3333, 0.1877], ["N", 0.3333, 0.6667, 0.1877], ["N", 0.3333, 0.1667, 0.1877], ["N", 0.5, 0.5, 0.1877], ["N", 0.6667, 0.8333, 0.1877], ["N", 0.5, 0.0, 0.1877], ["N", 0.6667, 0.3333, 0.1877], ["N", 0.8333, 0.6667, 0.1877], ["N", 0.8333, 0.1667, 0.1877], ["Ga", 0.0, 0.5, 0.2313], ["Ga", 0.1667, 0.8333, 0.2313], ["Ga", 0.0, 0.0, 0.2313], ["Ga", 0.1667, 0.3333, 0.2313], ["Ga", 0.3333, 0.6667, 0.2313], ["Ga", 0.3333, 0.1667, 0.2313], ["Ga", 0.5, 0.5, 0.2313], ["Ga", 0.6667, 0.8333, 0.2313], ["Ga", 0.5, 0.0, 0.2313], ["Ga", 0.6667, 0.3333, 0.2313], ["Ga", 0.8333, 0.6667, 0.2313], ["Ga", 0.8333, 0.1667, 0.2313], ["N", 0.1667, 0.6667, 0.2456], ["N", 0.3333, 1.0, 0.2456], ["N", 0.1667, 0.1667, 0.2456], ["N", 0.3333, 0.5, 0.2456], ["N", 0.5, 0.8333, 0.2456], ["N", 0.5, 0.3333, 0.2456], ["N", 0.6667, 0.6667, 0.2456], ["N", 0.8333, 1.0, 0.2456], ["N", 0.6667, 0.1667, 0.2456], ["N", 0.8333, 0.5, 0.2456], ["N", 0.0, 0.8333, 0.2456], ["N", 1.0, 0.3333, 0.2456], ["H", 0.3333, 1.0, 0.2683], ["H", 0.1667, 0.1667, 0.2683], ["H", 0.3333, 0.5, 0.2683], ["H", 0.5, 0.8333, 0.2683], ["H", 0.6667, 0.6667, 0.2683], ["H", 0.6667, 0.1667, 0.2683], ["H", 0.8333, 0.5, 0.2683], ["H", 0.0, 0.8333, 0.2683], ["H", 1.0, 0.3333, 0.2683], ["O", 0.3075, 0.6614, 0.6635], ["Zr", 0.9956, 0.1479, 0.6953], ["O", 0.1919, 0.2108, 0.8675], ["O", 0.2282, 0.4787, 0.8417], ["O", 0.7605, 0.7439, 0.838], ["O", 0.6791, 0.9503, 0.7802], ["O", 0.5782, 0.6448, 0.8881], ["O", 0.7034, 0.3641, 0.6643], ["O", 0.3651, 0.218, 0.7666], ["O", 0.8387, 0.1631, 0.6689], ["O", 0.2381, 0.0419, 0.7127], ["O", 0.0831, 0.8593, 0.8366], ["O", 0.5783, 0.7999, 0.7322], ["Zr", 0.2874, 0.792, 0.9324], ["O", 0.2046, 0.1235, 0.8152], ["Zr", 0.0627, 0.2224, 0.8339], ["O", 0.0969, 0.478, 0.7688], ["O", 0.877, 0.6949, 0.6673], ["Zr", 0.5079, 0.5605, 0.7375], ["O", 0.9934, 0.3415, 0.7152], ["O", 0.0807, 0.2853, 0.9157], ["Zr", 0.2866, 0.4856, 0.94], ["O", 0.9192, 0.2317, 0.8008], ["O", 0.4494, 0.9608, 0.9579], ["Zr", 0.0189, 0.2698, 0.759], ["Zr", 0.7476, 0.3611, 0.8745], ["Zr", 0.3987, 0.0443, 0.6907], ["O", 0.4274, 0.3689, 0.8195], ["O", 0.2017, 0.8816, 0.6661], ["O", 0.8801, 0.3635, 0.9104], ["O", 0.1292, 0.2084, 0.7329], ["Zr", 0.4794, 0.1398, 0.9321], ["Be", 0.2271, 0.9887, 0.8176], ["O", 0.1448, 0.6469, 0.7198], ["Be", 0.3065, 0.2664, 0.796], ["O", 0.5851, 0.1811, 0.713], ["O", 0.1012, 0.6194, 0.8121], ["Zr", 0.4911, 0.8939, 0.7593], ["O", 0.3548, 0.9596, 0.9054], ["Zr", 0.1591, 0.5136, 0.6937], ["O", 0.3584, 0.1605, 0.9603], ["Zr", 0.4774, 0.976, 0.8674], ["O", 0.1889, 0.3241, 0.7919], ["Zr", 0.3805, 0.233, 0.8549], ["O", 0.3225, 0.743, 0.7777], ["O", 0.9775, 0.0024, 0.7745], ["Zr", 0.886, 0.4622, 0.8071], ["Zr", 0.8341, 0.875, 0.9383], ["O", 0.1322, 0.772, 0.9589], ["Zr", 0.2581, 0.5468, 0.7991], ["O", 0.754, 0.5135, 0.9094], ["Zr", 0.3818, 0.6255, 0.8713], ["O", 0.3688, 0.0518, 0.8409], ["O", 0.9244, 0.5196, 0.8549], ["Zr", 0.5914, 0.5729, 0.8126], ["O", 0.7047, 0.6711, 0.7208], ["O", 0.6321, 0.8094, 0.6657], ["O", 0.3367, 0.4367, 0.8979], ["O", 0.4729, 0.4945, 0.9532], ["Be", 0.1942, 0.2946, 0.8941], ["O", 0.9676, 0.2718, 0.8637], ["O", 0.5292, 0.0818, 0.7749], ["O", 0.1503, 0.3253, 0.6694], ["Zr", 0.7912, 0.8934, 0.7469], ["Zr", 0.9394, 0.6024, 0.9318], ["O", 0.0851, 0.7094, 0.9019], ["Be", 0.0184, 0.2092, 0.9487], ["O", 0.3243, 0.66, 0.9628], ["O", 0.6373, 0.999, 0.8398], ["O", 0.035, 0.0227, 0.665], ["O", 0.3646, 0.5728, 0.7115], ["O", 0.905, 0.0122, 0.8362], ["Zr", 0.1701, 0.0463, 0.7544], ["O", 0.5305, 0.4857, 0.6643], ["O", 0.6737, 0.8446, 0.9598], ["Zr", 0.0424, 0.8655, 0.6923], ["O", 0.7621, 0.5422, 0.8117], ["Zr", 0.6995, 0.8614, 0.8613], ["O", 0.8239, 0.9164, 0.897], ["O", 0.4917, 0.9652, 0.6639], ["O", 0.8718, 0.2004, 0.9582], ["O", 0.9266, 0.9454, 0.7127], ["Zr", 0.5521, 0.4737, 0.9068], ["Be", 0.9737, 0.3075, 0.8963], ["Zr", 0.7115, 0.538, 0.6909], ["O", 0.9185, 0.5975, 0.7702], ["O", 0.617, 0.4824, 0.7668], ["O", 0.9577, 0.4741, 0.9607], ["Be", 0.4441, 0.3445, 0.6812], ["O", 0.7728, 0.7429, 0.7803], ["Be", 0.7794, 0.5978, 0.7754], ["O", 0.9926, 0.0435, 0.9583], ["Zr", 0.4771, 0.7863, 0.6898], ["O", 0.7524, 0.3127, 0.7748], ["O", 0.6722, 0.285, 0.9553], ["Zr", 0.7038, 0.13, 0.8022], ["Zr", 0.1045, 0.705, 0.8543], ["O", 0.1924, 0.9147, 0.7843], ["O", 0.4461, 0.575, 0.7795], ["O", 0.4105, 0.8975, 0.7189], ["Zr", 0.1195, 0.7066, 0.7605], ["O", 0.3888, 0.2011, 0.6653], ["O", 0.9869, 0.4738, 0.6673], ["Zr", 0.5762, 0.2854, 0.7518], ["O", 0.5264, 0.8392, 0.8861], ["O", 0.6047, 0.1617, 0.8901], ["Be", 0.8364, 0.3151, 0.9455], ["O", 0.7286, 0.2827, 0.8326], ["O", 0.156, 0.3276, 0.9659], ["Zr", 0.9304, 0.875, 0.8129], ["O", 0.5054, 0.6808, 0.8339], ["O", 0.8475, 0.1027, 0.7349], ["O", 0.8514, 0.7048, 0.9556], ["O", 0.0538, 0.8252, 0.7358], ["O", 0.3065, 0.7654, 0.8561], ["O", 0.4223, 0.2538, 0.9033], ["O", 0.5016, 0.3878, 0.7142], ["Zr", 0.8014, 0.3048, 0.6945], ["O", 0.7759, 0.4438, 0.7195], ["O", 0.265, 0.6182, 0.9097], ["O", 0.5855, 0.4036, 0.8645]]}, "structure_after_r2scan": {"lattice_angstrom": [[9.567, 5.524, 0.0], [-9.567, 5.524, 0.0], [0.0, 0.0, 44.909]], "sites_fractional": [["Ga", 0.9997, 0.4989, 0.6259], ["Ga", 0.176, 0.8398, 0.625], ["Ga", 0.0067, 0.0051, 0.6244], ["Ga", 0.1675, 0.3332, 0.6279], ["Ga", 0.332, 0.6667, 0.6225], ["Ga", 0.3425, 0.173, 0.6243], ["Ga", 0.5073, 0.5023, 0.624], ["Ga", 0.6675, 0.8328, 0.6255], ["Ga", 0.5042, 0.9974, 0.6232], ["Ga", 0.6715, 0.3365, 0.6238], ["Ga", 0.844, 0.6737, 0.6242], ["Ga", 0.8372, 0.1675, 0.6266], ["N", 0.1647, 0.6682, 0.6105], ["N", 0.3404, 0.0052, 0.6101], ["N", 0.1741, 0.1722, 0.6111], ["N", 0.3358, 0.4987, 0.6117], ["N", 0.5016, 0.8309, 0.6092], ["N", 0.5068, 0.3366, 0.6091], ["N", 0.6744, 0.6703, 0.6109], ["N", 0.8357, 0.0006, 0.6116], ["N", 0.6714, 0.1677, 0.6112], ["N", 0.838, 0.5046, 0.6103], ["N", 0.0084, 0.8393, 0.6105], ["N", 0.0027, 0.3332, 0.6112], ["Ga", 0.1654, 0.6667, 0.5671], ["Ga", 0.3341, 0.0008, 0.5669], ["Ga", 0.168, 0.1683, 0.5675], ["Ga", 0.3329, 0.4987, 0.5676], ["Ga", 0.5004, 0.833, 0.5664], ["Ga", 0.5009, 0.3335, 0.5665], ["Ga", 0.6679, 0.6674, 0.5672], ["Ga", 0.8333, 0.0003, 0.5677], ["Ga", 0.6678, 0.167, 0.5673], ["Ga", 0.8344, 0.5009, 0.567], ["Ga", 0.0012, 0.8342, 0.567], ["Ga", 0.0005, 0.3332, 0.5678], ["N", 0.0, 0.5, 0.5527], ["N", 0.1667, 0.8333, 0.5527], ["N", 0.0, 0.0, 0.5527], ["N", 0.1667, 0.3333, 0.5527], ["N", 0.3333, 0.6667, 0.5527], ["N", 0.3333, 0.1667, 0.5527], ["N", 0.5, 0.5, 0.5527], ["N", 0.6667, 0.8333, 0.5527], ["N", 0.5, 0.0, 0.5527], ["N", 0.6667, 0.3333, 0.5527], ["N", 0.8333, 0.6667, 0.5527], ["N", 0.8333, 0.1667, 0.5527], ["Ga", 0.0, 0.5, 0.5091], ["Ga", 0.1667, 0.8333, 0.5091], ["Ga", 0.0, 0.0, 0.5091], ["Ga", 0.1667, 0.3333, 0.5091], ["Ga", 0.3333, 0.6667, 0.5091], ["Ga", 0.3333, 0.1667, 0.5091], ["Ga", 0.5, 0.5, 0.5091], ["Ga", 0.6667, 0.8333, 0.5091], ["Ga", 0.5, 0.0, 0.5091], ["Ga", 0.6667, 0.3333, 0.5091], ["Ga", 0.8333, 0.6667, 0.5091], ["Ga", 0.8333, 0.1667, 0.5091], ["N", 0.1667, 0.6667, 0.4948], ["N", 0.3333, 1.0, 0.4948], ["N", 0.1667, 0.1667, 0.4948], ["N", 0.3333, 0.5, 0.4948], ["N", 0.5, 0.8333, 0.4948], ["N", 0.5, 0.3333, 0.4948], ["N", 0.6667, 0.6667, 0.4948], ["N", 0.8333, 1.0, 0.4948], ["N", 0.6667, 0.1667, 0.4948], ["N", 0.8333, 0.5, 0.4948], ["N", 0.0, 0.8333, 0.4948], ["N", 1.0, 0.3333, 0.4948], ["Ga", 0.1667, 0.6667, 0.4513], ["Ga", 0.3333, 1.0, 0.4513], ["Ga", 0.1667, 0.1667, 0.4513], ["Ga", 0.3333, 0.5, 0.4513], ["Ga", 0.5, 0.8333, 0.4513], ["Ga", 0.5, 0.3333, 0.4513], ["Ga", 0.6667, 0.6667, 0.4513], ["Ga", 0.8333, 1.0, 0.4513], ["Ga", 0.6667, 0.1667, 0.4513], ["Ga", 0.8333, 0.5, 0.4513], ["Ga", 0.0, 0.8333, 0.4513], ["Ga", 1.0, 0.3333, 0.4513], ["N", 0.0, 0.5, 0.437], ["N", 0.1667, 0.8333, 0.437], ["N", 0.0, 0.0, 0.437], ["N", 0.1667, 0.3333, 0.437], ["N", 0.3333, 0.6667, 0.437], ["N", 0.3333, 0.1667, 0.437], ["N", 0.5, 0.5, 0.437], ["N", 0.6667, 0.8333, 0.437], ["N", 0.5, 0.0, 0.437], ["N", 0.6667, 0.3333, 0.437], ["N", 0.8333, 0.6667, 0.437], ["N", 0.8333, 0.1667, 0.437], ["Ga", 0.0, 0.5, 0.3934], ["Ga", 0.1667, 0.8333, 0.3934], ["Ga", 0.0, 0.0, 0.3934], ["Ga", 0.1667, 0.3333, 0.3934], ["Ga", 0.3333, 0.6667, 0.3934], ["Ga", 0.3333, 0.1667, 0.3934], ["Ga", 0.5, 0.5, 0.3934], ["Ga", 0.6667, 0.8333, 0.3934], ["Ga", 0.5, 0.0, 0.3934], ["Ga", 0.6667, 0.3333, 0.3934], ["Ga", 0.8333, 0.6667, 0.3934], ["Ga", 0.8333, 0.1667, 0.3934], ["N", 0.1667, 0.6667, 0.3792], ["N", 0.3333, 1.0, 0.3792], ["N", 0.1667, 0.1667, 0.3792], ["N", 0.3333, 0.5, 0.3792], ["N", 0.5, 0.8333, 0.3792], ["N", 0.5, 0.3333, 0.3792], ["N", 0.6667, 0.6667, 0.3792], ["N", 0.8333, 1.0, 0.3792], ["N", 0.6667, 0.1667, 0.3792], ["N", 0.8333, 0.5, 0.3792], ["N", 0.0, 0.8333, 0.3792], ["N", 1.0, 0.3333, 0.3792], ["H", 0.3333, 1.0, 0.3565], ["H", 0.1667, 0.1667, 0.3565], ["H", 0.3333, 0.5, 0.3565], ["H", 0.5, 0.8333, 0.3565], ["H", 0.6667, 0.6667, 0.3565], ["H", 0.6667, 0.1667, 0.3565], ["H", 0.8333, 0.5, 0.3565], ["H", 0.0, 0.8333, 0.3565], ["H", 1.0, 0.3333, 0.3565], ["Ga", 0.9932, 0.4955, 0.0013], ["Ga", 0.1585, 0.8261, 0.9994], ["Ga", 0.9997, 0.0078, 1.0], ["Ga", 0.162, 0.3316, 0.0058], ["Ga", 0.3295, 0.6661, 0.0036], ["Ga", 0.3303, 0.1629, 0.9998], ["Ga", 0.4951, 0.497, 0.9961], ["Ga", 0.6616, 0.8336, 0.0006], ["Ga", 0.4895, 0.992, 0.9982], ["Ga", 0.661, 0.3246, 0.9967], ["Ga", 0.8298, 0.6687, 0.9989], ["Ga", 0.8302, 0.1654, 0.9991], ["N", 0.1592, 0.6619, 0.0154], ["N", 0.3251, 0.9927, 0.0142], ["N", 0.1666, 0.1648, 0.0155], ["N", 0.3348, 0.4996, 0.0149], ["N", 0.4971, 0.8332, 0.015], ["N", 0.4998, 0.3341, 0.0123], ["N", 0.6607, 0.6631, 0.0125], ["N", 0.8304, 0.0004, 0.0146], ["N", 0.6596, 0.1595, 0.013], ["N", 0.8243, 0.4984, 0.013], ["N", 0.9959, 0.836, 0.013], ["N", 0.9929, 0.3313, 0.0163], ["Ga", 0.1651, 0.6662, 0.0584], ["Ga", 0.3325, 0.9987, 0.0574], ["Ga", 0.1669, 0.1651, 0.0585], ["Ga", 0.3353, 0.5005, 0.0583], ["Ga", 0.5006, 0.8349, 0.0581], ["Ga", 0.5009, 0.3343, 0.0565], ["Ga", 0.6654, 0.6655, 0.0568], ["Ga", 0.8332, 0.0008, 0.0577], ["Ga", 0.6656, 0.1656, 0.0568], ["Ga", 0.831, 0.4994, 0.057], ["Ga", 0.9997, 0.8339, 0.0572], ["Ga", 0.9979, 0.333, 0.0588], ["N", 0.0, 0.5, 0.0721], ["N", 0.1667, 0.8333, 0.0721], ["N", 0.0, 0.0, 0.0721], ["N", 0.1667, 0.3333, 0.0721], ["N", 0.3333, 0.6667, 0.0721], ["N", 0.3333, 0.1667, 0.0721], ["N", 0.5, 0.5, 0.0721], ["N", 0.6667, 0.8333, 0.0721], ["N", 0.5, 0.0, 0.0721], ["N", 0.6667, 0.3333, 0.0721], ["N", 0.8333, 0.6667, 0.0721], ["N", 0.8333, 0.1667, 0.0721], ["Ga", 0.0, 0.5, 0.1157], ["Ga", 0.1667, 0.8333, 0.1157], ["Ga", 0.0, 0.0, 0.1157], ["Ga", 0.1667, 0.3333, 0.1157], ["Ga", 0.3333, 0.6667, 0.1157], ["Ga", 0.3333, 0.1667, 0.1157], ["Ga", 0.5, 0.5, 0.1157], ["Ga", 0.6667, 0.8333, 0.1157], ["Ga", 0.5, 0.0, 0.1157], ["Ga", 0.6667, 0.3333, 0.1157], ["Ga", 0.8333, 0.6667, 0.1157], ["Ga", 0.8333, 0.1667, 0.1157], ["N", 0.1667, 0.6667, 0.1299], ["N", 0.3333, 1.0, 0.1299], ["N", 0.1667, 0.1667, 0.1299], ["N", 0.3333, 0.5, 0.1299], ["N", 0.5, 0.8333, 0.1299], ["N", 0.5, 0.3333, 0.1299], ["N", 0.6667, 0.6667, 0.1299], ["N", 0.8333, 1.0, 0.1299], ["N", 0.6667, 0.1667, 0.1299], ["N", 0.8333, 0.5, 0.1299], ["N", 0.0, 0.8333, 0.1299], ["N", 1.0, 0.3333, 0.1299], ["Ga", 0.1667, 0.6667, 0.1735], ["Ga", 0.3333, 1.0, 0.1735], ["Ga", 0.1667, 0.1667, 0.1735], ["Ga", 0.3333, 0.5, 0.1735], ["Ga", 0.5, 0.8333, 0.1735], ["Ga", 0.5, 0.3333, 0.1735], ["Ga", 0.6667, 0.6667, 0.1735], ["Ga", 0.8333, 1.0, 0.1735], ["Ga", 0.6667, 0.1667, 0.1735], ["Ga", 0.8333, 0.5, 0.1735], ["Ga", 0.0, 0.8333, 0.1735], ["Ga", 1.0, 0.3333, 0.1735], ["N", 0.0, 0.5, 0.1877], ["N", 0.1667, 0.8333, 0.1877], ["N", 0.0, 0.0, 0.1877], ["N", 0.1667, 0.3333, 0.1877], ["N", 0.3333, 0.6667, 0.1877], ["N", 0.3333, 0.1667, 0.1877], ["N", 0.5, 0.5, 0.1877], ["N", 0.6667, 0.8333, 0.1877], ["N", 0.5, 0.0, 0.1877], ["N", 0.6667, 0.3333, 0.1877], ["N", 0.8333, 0.6667, 0.1877], ["N", 0.8333, 0.1667, 0.1877], ["Ga", 0.0, 0.5, 0.2313], ["Ga", 0.1667, 0.8333, 0.2313], ["Ga", 0.0, 0.0, 0.2313], ["Ga", 0.1667, 0.3333, 0.2313], ["Ga", 0.3333, 0.6667, 0.2313], ["Ga", 0.3333, 0.1667, 0.2313], ["Ga", 0.5, 0.5, 0.2313], ["Ga", 0.6667, 0.8333, 0.2313], ["Ga", 0.5, 0.0, 0.2313], ["Ga", 0.6667, 0.3333, 0.2313], ["Ga", 0.8333, 0.6667, 0.2313], ["Ga", 0.8333, 0.1667, 0.2313], ["N", 0.1667, 0.6667, 0.2456], ["N", 0.3333, 1.0, 0.2456], ["N", 0.1667, 0.1667, 0.2456], ["N", 0.3333, 0.5, 0.2456], ["N", 0.5, 0.8333, 0.2456], ["N", 0.5, 0.3333, 0.2456], ["N", 0.6667, 0.6667, 0.2456], ["N", 0.8333, 1.0, 0.2456], ["N", 0.6667, 0.1667, 0.2456], ["N", 0.8333, 0.5, 0.2456], ["N", 0.0, 0.8333, 0.2456], ["N", 1.0, 0.3333, 0.2456], ["H", 0.3333, 1.0, 0.2683], ["H", 0.1667, 0.1667, 0.2683], ["H", 0.3333, 0.5, 0.2683], ["H", 0.5, 0.8333, 0.2683], ["H", 0.6667, 0.6667, 0.2683], ["H", 0.6667, 0.1667, 0.2683], ["H", 0.8333, 0.5, 0.2683], ["H", 0.0, 0.8333, 0.2683], ["H", 1.0, 0.3333, 0.2683], ["O", 0.3062, 0.6648, 0.6631], ["Zr", 0.9945, 0.1512, 0.6956], ["O", 0.1745, 0.2086, 0.8679], ["O", 0.1957, 0.4647, 0.8433], ["O", 0.7257, 0.7438, 0.835], ["O", 0.6714, 0.9513, 0.779], ["O", 0.5587, 0.6365, 0.8838], ["O", 0.6989, 0.3563, 0.6646], ["O", 0.3462, 0.2081, 0.7672], ["O", 0.8384, 0.1652, 0.6686], ["O", 0.2326, 0.0398, 0.7125], ["O", 0.0597, 0.8514, 0.8366], ["O", 0.571, 0.7964, 0.7319], ["Zr", 0.2785, 0.7892, 0.9325], ["O", 0.1902, 0.1198, 0.8169], ["Zr", 0.0439, 0.2214, 0.8351], ["O", 0.0904, 0.4779, 0.7685], ["O", 0.8743, 0.6939, 0.6668], ["Zr", 0.503, 0.5597, 0.736], ["O", 0.9901, 0.3411, 0.715], ["O", 0.0629, 0.2765, 0.9154], ["Zr", 0.2823, 0.4868, 0.9405], ["O", 0.905, 0.2315, 0.8006], ["O", 0.4445, 0.961, 0.9577], ["Zr", 0.0121, 0.2725, 0.7594], ["Zr", 0.7332, 0.3523, 0.8744], ["Zr", 0.3935, 0.0425, 0.6909], ["O", 0.4117, 0.3617, 0.8194], ["O", 0.1984, 0.8816, 0.6658], ["O", 0.8672, 0.3612, 0.9112], ["O", 0.1243, 0.2119, 0.7339], ["Zr", 0.4688, 0.137, 0.9318], ["Be", 0.2059, 0.9821, 0.8177], ["O", 0.1446, 0.6452, 0.7205], ["Be", 0.2874, 0.2577, 0.7964], ["O", 0.5782, 0.1801, 0.7144], ["O", 0.0857, 0.6135, 0.8125], ["Zr", 0.4792, 0.8867, 0.7595], ["O", 0.343, 0.9565, 0.9058], ["Zr", 0.155, 0.5143, 0.6934], ["O", 0.3493, 0.159, 0.9602], ["Zr", 0.4599, 0.9693, 0.8671], ["O", 0.1746, 0.32, 0.7932], ["Zr", 0.3593, 0.2233, 0.8545], ["O", 0.3105, 0.7392, 0.7784], ["O", 0.9623, 0.0006, 0.7754], ["Zr", 0.8683, 0.4595, 0.8073], ["Zr", 0.8333, 0.8721, 0.9387], ["O", 0.1268, 0.7704, 0.9592], ["Zr", 0.2498, 0.5438, 0.801], ["O", 0.7388, 0.5087, 0.9093], ["Zr", 0.3615, 0.6167, 0.8708], ["O", 0.3483, 0.0416, 0.8412], ["O", 0.9054, 0.5167, 0.8548], ["Zr", 0.5686, 0.5641, 0.8106], ["O", 0.7024, 0.6708, 0.7194], ["O", 0.6305, 0.8106, 0.6655], ["O", 0.323, 0.4319, 0.8985], ["O", 0.4677, 0.4949, 0.953], ["Be", 0.1809, 0.2899, 0.8951], ["O", 0.936, 0.2593, 0.8644], ["O", 0.512, 0.0719, 0.7755], ["O", 0.1485, 0.3237, 0.6694], ["Zr", 0.7836, 0.8943, 0.7461], ["Zr", 0.9255, 0.5918, 0.9312], ["O", 0.0712, 0.7038, 0.902], ["Be", 0.0101, 0.2082, 0.9486], ["O", 0.3213, 0.6613, 0.9629], ["O", 0.6199, 0.9927, 0.8395], ["O", 0.0203, 0.0156, 0.6653], ["O", 0.363, 0.5716, 0.7095], ["O", 0.8901, 0.0081, 0.8369], ["Zr", 0.1489, 0.0351, 0.753], ["O", 0.5302, 0.4837, 0.6641], ["O", 0.6729, 0.8423, 0.9599], ["Zr", 0.0379, 0.8632, 0.6916], ["O", 0.7469, 0.5439, 0.8117], ["Zr", 0.6887, 0.8628, 0.8627], ["O", 0.8143, 0.9069, 0.8973], ["O", 0.4911, 0.9687, 0.664], ["O", 0.8639, 0.1979, 0.9585], ["O", 0.9426, 0.9555, 0.7163], ["Zr", 0.5387, 0.4688, 0.9045], ["Be", 0.9551, 0.2991, 0.8969], ["Zr", 0.7119, 0.5358, 0.6906], ["O", 0.9053, 0.5924, 0.7705], ["O", 0.6042, 0.4768, 0.7666], ["O", 0.9499, 0.471, 0.961], ["Be", 0.4433, 0.3428, 0.6811], ["O", 0.7606, 0.7396, 0.7783], ["Be", 0.7664, 0.5941, 0.7753], ["O", 0.9879, 0.0429, 0.9586], ["Zr", 0.4748, 0.7869, 0.6893], ["O", 0.732, 0.3078, 0.7753], ["O", 0.6645, 0.2828, 0.9556], ["Zr", 0.689, 0.1262, 0.8022], ["Zr", 0.0871, 0.7001, 0.8542], ["O", 0.1716, 0.9098, 0.7846], ["O", 0.4297, 0.5649, 0.7769], ["O", 0.4059, 0.8958, 0.7186], ["Zr", 0.108, 0.6989, 0.7611], ["O", 0.3863, 0.1995, 0.6651], ["O", 0.9907, 0.4787, 0.6666], ["Zr", 0.5532, 0.2746, 0.7531], ["O", 0.5114, 0.833, 0.8857], ["O", 0.5914, 0.1547, 0.8902], ["Be", 0.8261, 0.311, 0.9462], ["O", 0.712, 0.2782, 0.8325], ["O", 0.1487, 0.3277, 0.9655], ["Zr", 0.9091, 0.8693, 0.8125], ["O", 0.4532, 0.6516, 0.8296], ["O", 0.8388, 0.103, 0.7326], ["O", 0.8461, 0.7004, 0.956], ["O", 0.0492, 0.8174, 0.7348], ["O", 0.2894, 0.7597, 0.8567], ["O", 0.4067, 0.2479, 0.9029], ["O", 0.4987, 0.3838, 0.714], ["Zr", 0.7917, 0.2957, 0.6962], ["O", 0.7853, 0.4492, 0.718], ["O", 0.2526, 0.6136, 0.9102], ["O", 0.5701, 0.393, 0.8642]]}, "definitions": "The barrier for holes is the channel's valence edge less the insulator's, and that for electrons is the insulator's conduction edge less the channel's. By our own rule, the glass's valence edge passes over one filled level for every 20 anions, which in oxides usually puts it 0.2 to 0.7 eV under the highest, and with nitrogen can put it further. Its conduction edge passes over up to as many empty levels that are spread over fewer than ten atoms.", "run_times": ["r²SCAN and HSE06 on the channel's crystal (4 atoms): 11 s on 16 vCPUs (Intel Xeon).", "melt, quench and vibrations of the glass with PET-MAD, 6 runs (98 atoms): 1,507 to 1,770 s each on 4 vCPUs (AMD EPYC).", "r²SCAN relaxation of the glass in the DFT code, 6 runs (98 atoms): 100 to 441 s each on 16 vCPUs (AMD EPYC, Intel Xeon).", "levels of the glass in the DFT code, once with HSE06 and twice with dielectric-dependent PBE0, 6 runs (98 atoms): 173 to 365 s each on 16 vCPUs (AMD EPYC, Intel Xeon).", "melt and quench of the insulator on the channel with PET-MAD, 10 runs (289 atoms): 825 to 2,373 s each on 16 vCPUs (AMD EPYC, Intel Xeon).", "r²SCAN relaxation of the stack in the DFT code, 10 runs (379 atoms): 349 to 1,138 s each on 16 vCPUs (AMD EPYC, Intel Xeon)."]}